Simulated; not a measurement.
{"formula": "PbZnBr4", "space_group": "I4_1/amd", "property": "spin–orbit splittings at the band edges", "method": {"name": "r²SCAN with spin–orbit coupling", "program": "dft", "known_error": "In our tests on 11 semiconductors with no atom heavier than tellurium, r²SCAN's split-off energies were typically 5% under the measured ones (in Carrier and Wei, arXiv:cond-mat/0403409), while its gaps are usually too narrow, and its spin splittings have had only one test against measurement (Sakano et al., arXiv:1205.3005)."}, "notes": ["The bands, and so the gap, were made self-consistent with spin–orbit coupling, with no atom moved.", "The crystal has an inversion, which with time reversal keeps every level twofold, so no band's spins are split.", "Coordinates of k are in the reciprocal axes of the conventional cell.", "The remaining notes are on the crystal's structure and ground state.", "Without spin–orbit coupling, the gap in r²SCAN+rVV10 of a halide of Tl or Pb is typically about 10% too narrow.", "With spin–orbit coupling a gap in r²SCAN+rVV10 is usually too narrow, so it needn't be nearer the real one than the gap without."], "structure": {"origin_choice": 2, "cell": {"a": 9.642, "c": 8.519}, "sites": [["Pb", "4a", 0, 0.75, 0.125], ["Zn", "4b", 0, 0.25, 0.375], ["Br", "16h", 0, 0.0635, 0.1895]], "relaxed_in": "r²SCAN+rVV10", "starting_structure": "a calculated one from the Alexandria database"}, "values": {"r²SCAN_gap_without_the_coupling_eV": 3.74, "r²SCAN_gap_with_the_coupling_eV": 2.97, "valence_top_at": "near k = (0.44, 0.44, 0.48)", "conduction_bottom_at": "zone-boundary point k = (0.5, 0.5, 0.5)", "valence_spin_splitting_meV": 0, "valence_spin_splitting_coefficient_α_eV_Å": 0, "conduction_spin_splitting_meV": 0, "conduction_spin_splitting_coefficient_α_eV_Å": 0}, "ground_state": {"method": "r²SCAN+rVV10", "program": "dft", "energy_above_hull_meV_per_atom": 58, "magnetic_order": "none"}, "notes_on_the_results": {"notes": ["Without the coupling, neither edge is a threefold level that lies clear of the other bands, so no split-off energy is given."]}, "run_times": {"this_property": ["r²SCAN single point, 2 runs (12 atoms): 4 s (3×3×3 k-mesh) and 7 s (5×5×5 k-mesh) on 4 vCPUs (Intel Xeon).", "r²SCAN single point with band energies, 3 runs (12 atoms, 3×3×3 k-mesh): from 10 s (bands at 28 k-points) to 11 s (bands at 31 k-points) on 4 vCPUs (Intel Xeon), summing to 32 s.", "r²SCAN single point with band energies (12 atoms, 3×3×3 k-mesh, bands at 56 k-points): 13 s on 16 vCPUs (Intel Xeon).", "r²SCAN+SOC single point with band energies (12 atoms, 3×3×3 k-mesh, with a search for the band edges over many further k-points): 14 s on 16 vCPUs (Intel Xeon).", "Together these used 10 vCPU-minutes."]}}